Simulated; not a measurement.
{"formula": "SrBe2N2", "space_group": "I4/mcm", "property": "quasiparticle band gap", "method": {"name": "G₀W₀ from r²SCAN, without phonons or spin–orbit coupling, but for the values that name the coupling", "program": "dft", "known_error": "In our tests on 44 semiconductors without heavy atoms, none an oxide, G₀W₀ from r²SCAN missed the measured band gap by 0.15 eV on average, and was more often too wide."}, "notes": ["For the gap with spin–orbit coupling, each band edge is moved as the coupling moves it in r²SCAN.", "Excitons absorb light below this gap: by some tens of meV in a covalent semiconductor, by up to several tenths of an eV in an oxide, and by 1 to 4 eV where molecular ions or separate groups, such as NO₂⁻ or VO₄³⁻, hold them.", "The DFT code gives the quasiparticle levels, and our own scripts extrapolate them in plane waves and k-points and interpolate them onto a denser mesh of k-points.", "Coordinates of k are in the reciprocal axes of the conventional cell."], "values": {"band_gap_eV": 3.58, "gap_type": "indirect", "valence_top_at": "zone-boundary point k = (0, 0, 1)", "conduction_bottom_at": "Γ", "least_direct_gap_eV": 3.73, "least_direct_gap_at": "near k = (0.03, 0.02, 0)", "numerical_error_eV": 0.06, "quasiparticle_weight_at_valence_top": 0.77, "quasiparticle_weight_at_conduction_bottom": 0.83, "gap_between_the_same_states_in_r²SCAN_eV": 2.35, "gap_between_the_same_states_with_bare_exchange_eV": 10.0, "band_gap_with_spin_orbit_eV": 3.58, "least_direct_gap_with_spin_orbit_eV": 3.74}, "structure": {"cell": {"a": 5.598, "c": 7.564}, "sites": [["Sr", "4a", 0, 0, 0.25], ["Be", "8h", 0.127, 0.627, 0], ["N", "8h", 0.3321, 0.8321, 0]], "relaxed_in": "r²SCAN", "starting_structure": "a measured one from the Crystallography Open Database"}, "ground_state": {"method": "r²SCAN", "program": "dft", "energy_above_hull_meV_per_atom": 0, "band_gap_eV": 2.34, "magnetic_order": "none"}, "notes_on_the_results": {"notes": ["On 64 k-points, with the screening and the empty bands cut off at 100 eV, G₀W₀'s gap is an unconverged 3.05 eV. Extrapolating the mesh, from 16 and 64 points, changes that by +0.01 eV. Extrapolating the basis, by runs with harder PAW files and cutoffs of up to 400 eV on a coarser mesh, and by a remainder that is fitted to higher cutoffs in small cells, changes it by +0.52 eV. The numerical error is about ±0.06 eV, mostly from the basis.", "Spin–orbit coupling changes r²SCAN's gap by under 0.02 eV."]}, "run_times": {"this_property": ["G₀W₀@r²SCAN quasiparticle energies with their ground state, 5 runs (10 atoms): from 6 s (16 k-points, 293 bands, 100 eV screening cutoff) to 36 s (4 k-points, 1,156 bands, 260 eV screening cutoff) on 4 vCPUs (AMD EPYC), summing to 82 s.", "G₀W₀@r²SCAN quasiparticle energies with their ground state (10 atoms, 4 k-points, 2,181 bands, 400 eV screening cutoff): 31 s on 16 vCPUs (AMD EPYC).", "r²SCAN single point with band energies, 2 runs (10 atoms, 75 k-points): 4 s (bands at 6 k-points) and 7 s (bands at 3 k-points) on 4 vCPUs (Intel Xeon).", "r²SCAN+SOC single point with band energies (10 atoms, 75 k-points, with a search for the band edges over many further k-points): 7 s on 16 vCPUs (Intel Xeon).", "Together these used 16 vCPU-minutes."]}}